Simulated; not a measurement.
{"formula": "C22H24S2", "space_group": "P-1", "property": "orbital make-up of the electronic states", "method": {"name": "r²SCAN+rVV10, with Löwdin's projections of the states", "program": "our DFT code", "known_error": "In our tests on 61 crystals, our DFT code and VASP agreed within 0.05 eV on a centre and 1 point on a share nine times in ten, but another choice of orbitals often changes a share by 10 to 60% of itself, and typically moves a centre by 0.1 eV, or by 0.3 for an early metal's d and 0.7 for a metal's p."}, "notes": ["Our DFT code projects the states on free atoms' orbitals, made orthogonal by Löwdin's method, and our own script averages over energy, so counts and shares are approximate.", "A shell's centre is the mean energy of the middle 80% of its filled states, over all its element's atoms, and its marks are the means around their 10% and 90% points. Its count includes its share of the bonds, so a formally empty shell has one too.", "Energies are from the valence-band top, and states are counted down to −12 eV, or −17 for C 2p and S 3p. A shell may have gaps between its marks, so its centre is a mean and needn't be a level. Weight in a distant band can pull a mark far out, and the centre too.", "The shares of the highest filled and the lowest empty state are means over any states that are degenerate with them. Those within 0.3 eV can differ, since a flatter band nearby can outweigh that state.", "The rest of the states lies in shells that aren't named, such as most elements' outer s, or in no orbital, as between the atoms.", "The remaining notes are on the crystal's structure and ground state.", "In a crystal of molecules, the gap in r²SCAN+rVV10 was typically 35 to 45% narrower than by G₀W₀ in our tests."], "structure": {"cell": {"a": 4.435, "b": 7.508, "c": 13.324, "alpha": 88.09, "beta": 81.08, "gamma": 82.51}, "sites": [["C", "2i", 0.0066, 0.1677, 0.1193], ["C", "2i", 0.0439, 0.5012, 0.2035], ["C", "2i", 0.1493, 0.6151, 0.7472], ["C", "2i", 0.1723, 0.7816, 0.7886], ["C", "2i", 0.2067, 0.03, 0.6584], ["C", "2i", 0.2021, 0.2836, 0.0693], ["C", "2i", 0.2245, 0.2919, 0.5337], ["C", "2i", 0.2224, 0.4527, 0.1101], ["C", "2i", 0.3751, 0.9084, 0.732], ["C", "2i", 0.3978, 0.1693, 0.6048], ["C", "2i", 0.4331, 0.5462, 0.0434], ["H", "2i", -0.007, 0.0386, 0.0873], ["H", "2i", -0.0083, 0.0971, 0.7004], ["H", "2i", 0.0205, 0.3696, 0.5754], ["H", "2i", 0.0558, 0.6304, 0.2359], ["H", "2i", 0.1374, 0.947, 0.6019], ["H", "2i", 0.1471, 0.2145, 0.4767], ["H", "2i", 0.2904, 0.577, 0.6751], ["H", "2i", 0.3681, 0.3869, 0.493], ["H", "2i", 0.4527, 0.9921, 0.7861], ["H", "2i", 0.39, 0.8993, 0.4377], ["H", "2i", 0.4699, 0.2498, 0.662], ["H", "2i", 0.4184, 0.1674, 0.3097], ["S", "2i", 0.4421, 0.2452, 0.9531]], "relaxed_in": "r²SCAN+rVV10", "starting_structure": "a measured one from the Crystallography Open Database"}, "values": {"filled_shells": {"C 2p": {"electrons_per_atom": 3.1, "centre_eV": null, "lower_mark_eV": null, "upper_mark_eV": -2.2}, "H 1s": {"electrons_per_atom": 0.7, "centre_eV": -5.69, "lower_mark_eV": -10.3, "upper_mark_eV": -3.2}, "S 3p": {"electrons_per_atom": 4.0, "centre_eV": -4.08, "lower_mark_eV": -8.5, "upper_mark_eV": -0.8}}, "shares_within_0.3_eV_of_the_valence_band_top_percent": {"C 2p": 81, "S 3p": 16, "H 1s": 1, "the rest": 1}, "shares_within_0.3_eV_of_the_conduction_band_bottom_percent": {"C 2p": 86, "S 3p": 7, "H 1s": 1, "the rest": 5}, "shares_of_the_highest_filled_state_percent": {"C 2p": 96, "S 3p": 1, "H 1s": 1, "the rest": 1}, "shares_of_the_lowest_empty_state_percent": {"C 2p": 85, "S 3p": 8, "H 1s": 1, "the rest": 5}}, "ground_state": {"method": "r²SCAN+rVV10", "program": "our DFT code", "energy_above_hull_meV_per_atom": 94, "magnetic_order": "none"}, "notes_on_the_results": {"notes": ["Part of C 2p lies far down, among the s bands, which pull its lower mark down to −11.7 eV, and can pull its centre too, which comes out at −5.74 eV, so neither is given as a value.", "The remaining notes are on the crystal's structure and ground state.", "Its volume ends 8% smaller than in the measured structure from which it began. The calculation leaves out thermal and zero-point expansion."]}, "run_times": {"this_property": ["Our DFT code, r²SCAN+rVV10 single point with density of states (48 atoms, 72 k-points, 520-point k-mesh for the density of states): 99 s on 16 vCPUs (AMD EPYC)."]}}